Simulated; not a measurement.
{"formula": "TaSe3", "space_group": "P2_1/m", "property": "Bader charges", "method": {"name": "r²SCAN+rVV10, with Bader's analysis of the density", "program": "our DFT code", "known_error": "In our tests on over 100 crystals, our DFT code's and VASP's mean charges of an element differed by 0.01 e in the median, and by about 0.3 e at most, in perchlorates, where our DFT code's match a calculation with all the electrons."}, "notes": ["Sites are numbered by element in the order of the structure's list, and are given only where an element's atoms differ by 0.05 e or more.", "A Bader charge is not an oxidation state: in a salt it's usually smaller, and in an alloy it also counts how the atoms share the space.", "Our own script averages the atoms' charges, and gives any maximum of the density on a bond between two like atoms of a non-metal or metalloid to those atoms.", "Electrons between the atoms, as in an electride, count as an atom's unless the density has a maximum there.", "The values leave out spin–orbit coupling."], "structure": {"cell": {"a": 10.074, "b": 3.488, "c": 15.569, "beta": 108.06}, "sites": [["Ta", "2e", 0.0341, 0.25, 0.3823], ["Ta", "2e", 0.3346, 0.25, 0.0396], ["Ta", "2e", 0.3894, 0.25, 0.7056], ["Se", "2e", 0.123, 0.25, 0.5667], ["Se", "2e", 0.4068, 0.25, 0.2244], ["Se", "2e", 0.4623, 0.25, 0.9067], ["Se", "2e", 0.5811, 0.25, 0.4136], ["Se", "2e", 0.7567, 0.25, 0.5852], ["Se", "2e", 0.7762, 0.25, 0.2525], ["Se", "2e", 0.8249, 0.25, 0.0753], ["Se", "2e", 0.8386, 0.25, 0.9249], ["Se", "2e", 0.938, 0.25, 0.7373]], "relaxed_in": "r²SCAN+rVV10", "starting_structure": "a calculated one from the Materials Project"}, "values": {"mean_charges_e": {"Ta": 1.8, "Se": -0.6}, "charges_of_unlike_sites_e": {"Ta1": 1.79, "Ta2": 1.77, "Ta3": 1.84, "Se1": -0.81, "Se2": -0.73, "Se3": -0.83, "Se4": -0.62, "Se5": -0.33, "Se6": -0.76, "Se7": -0.36, "Se8": -0.43, "Se9": -0.54}, "mean_basin_volumes_Å3": {"Ta": 13.0, "Se": 24.6}}, "ground_state": {"method": "r²SCAN+rVV10", "program": "our DFT code", "energy_above_hull_meV_per_atom": 11, "magnetic_order": "none"}, "notes_on_the_results": {"notes": ["The remaining notes are on the crystal's structure and ground state.", "The crystal lies 11 meV per atom above another structure of this formula, one from the Materials Project in space group P2_1/m too but with its atoms arranged differently."]}, "run_times": {"this_property": ["Our DFT code, r²SCAN+rVV10 single point with Bader charges (24 atoms, 168 k-points): 49 s on 16 vCPUs (AMD EPYC)."]}}